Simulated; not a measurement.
{"formula": "K8I3Cl4", "space_group": "C2/m", "property": "Bader charges", "method": {"name": "r²SCAN+rVV10, with Bader's analysis of the density", "program": "our DFT code", "known_error": "In our tests on over 100 crystals, our DFT code's and VASP's mean charges of an element differed by 0.01 e in the median, and by about 0.3 e at most, in perchlorates, where our DFT code's match a calculation with all the electrons."}, "notes": ["A Bader charge is not an oxidation state: in a salt it's usually smaller, and in an alloy it also counts how the atoms share the space.", "Our own script averages the atoms' charges, and gives any maximum of the density on a bond between two like atoms of a non-metal or metalloid to those atoms.", "The values leave out spin–orbit coupling.", "The remaining notes are on the crystal's structure and ground state.", "r²SCAN+rVV10 can choose the wrong magnetic order, or give one to a crystal that really has none."], "caution": "The crystal's structure or ground state is in some doubt; see the notes after the results.", "values": {"mean_charges_e": {"K": 0.82, "I": -0.83, "Cl": -0.89}, "mean_basin_volumes_Å3": {"K": 24.2, "I": 59.6, "Cl": 44.4}, "electrons_outside_the_atoms_per_formula_unit": 0.54}, "structure": {"cell": {"a": 13.262, "b": 13.274, "c": 9.368, "beta": 134.78}, "sites": [["K", "4g", 0, 0.2606, 0], ["K", "4h", 0, 0.2558, 0.5], ["K", "4i", 0.2632, 0, 0.5187], ["K", "4i", 0.27, 0, 0.0179], ["I", "2a", 0, 0, 0], ["I", "4e", 0.25, 0.25, 0], ["Cl", "2b", 0, 0.5, 0], ["Cl", "2d", 0, 0.5, 0.5], ["Cl", "4f", 0.25, 0.25, 0.5]], "relaxed_in": "r²SCAN+rVV10", "starting_structure": "a calculated one from the Alexandria database"}, "ground_state": {"method": "r²SCAN+rVV10", "program": "our DFT code", "energy_above_hull_meV_per_atom": 70, "magnetic_order": "ferromagnetic", "kind_of_order_is_decided_in_this_method": false}, "notes_on_the_results": {"notes": ["The density has maxima away from the nuclei, whose 0.54 electrons per formula unit belong to no atom.", "The basins leave out 6% of the cell, where the density is under 0.001 electrons per bohr³ or belongs to no atom.", "The remaining notes are on the crystal's structure and ground state.", "The magnetic order is undecided, since a rougher run with opposed spins, which are slight within the atomic spheres, ended near or below parallel spins and wasn't followed up.", "In r²SCAN+rVV10, a gap as narrow as this crystal's is often half the real one, or less."]}, "run_times": {"this_property": ["Our DFT code, r²SCAN+rVV10 single point with Bader charges (15 atoms, 180 k-points, spin-polarised): 1.7 min on 16 vCPUs (Intel Xeon)."]}}